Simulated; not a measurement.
{"subject": "A step of wet etching: the Si–N bond of Si(NH₂)F₂–NHSiH₃, attacked in water by HF with H₃O⁺, with 3 further water molecules", "context": "The cluster is a free molecule that stands for one site of silicon nitride, with no lattice to hold it. The etchant is met in acidified HF. Clusters and etchants are crossed systematically, so this needn't be a workable etch, and one step's rate isn't a film's etch rate.", "cluster_smiles": "N[Si:1](F)(F)[NH:2][SiH3]", "etchant_smiles": "[FH:3].[OH3+]", "numbered_atoms": "1 is the centre, 2 leaves it, and 3 or an atom like it attacks. Protons on N, O, S and halogens are free to move, so the names are of the starting forms.", "total_charge": 1, "method": {"search": "A learned potential (OrbMol-v2), with a correction for the solvent that we fitted to DFT, searched at random for the complexes, intermediates and saddles, with protons passing directly or by way of the other molecules. It kept only paths on which the named etchant breaks the named bond, though a water may bind the centre too, and which leave the cluster's other bonds whole. So an attack by another of the molecules, on another bond or on a capping group may be faster. Most of that search ran on a quicker network that we taught to copy the potential, which then refined the lowest. All structures are closed shells, so no path by way of radicals, or of the solid's own electrons and holes, was searched.", "structures_and_vibrations": "B3LYP-D4 in PySCF, in a C-PCM continuum of water with SMD's radii (but at least 2 Å for metals), then converged the lowest candidates, followed each saddle downhill to both its ends by relaxations in short steps, and gave the vibrations, by differences of its forces. Its basis is def2-SVP on H to F, and def2-TZVP on heavier atoms without the main groups' f functions, with diffuse functions on N, chalcogens and halogens. Every structure, vibration and energy here is from DFT or beyond. ", "energies": "Final energies are single points by PySCF, in the def2-TZVPD basis with density fitting, in SMD's continuum of water at 25 °C, with SMD18's radii for Br and I and at least 2 Å for each metal. Elements past Kr have def2's scalar-relativistic core potentials, and there is no other relativity, no spin–orbit coupling and no counterpoise correction. The second continuum is C-PCM, with 1.2 times the van der Waals radii (1.32 Å for H, and at least 2.4 Å for metals) and no surface tensions. The values in a vacuum are on the same structures. There most ions with two or more negative charges don't bind their last electrons, which only the basis holds in. CCSD(T) is a composite estimate of its basis limit in a vacuum, with ωB97M-V's solvation energy added: Hartree–Fock in quadruple zeta, MP2's correlation extrapolated from triple and quadruple zeta (both by PySCF), and Psi4's DLPNO-CCSD(T) less its local MP2 in triple zeta, with its normal cut-offs, but for a tight one on pairs and looser ones on triples. The bases are jun-cc-pV(n+d)Z for H, B to F and Al to Cl, cc-pwCVnZ for the d block, and aug-cc-pwCVnZ less its highest diffuse shell for the heavier p block, with core potentials from Cu on. The d block's outer cores and the heavier p block's d shells are correlated, and other cores are frozen. On 14 small reactions of ours, the local approximation was 0.014 eV (0.6% of their mean size) from canonical CCSD(T) on average, and at most 0.04 eV (3%), and bound every complex a little too weakly.", "charges_and_bond_orders": "Charges, Wiberg's bond orders (both in intrinsic atomic orbitals) and frontier levels are ωB97M-V's in SMD. Atoms are numbered by their lines in that point's own structure, and angles are in degrees.", "free_energies": "A free energy adds to each method's energy the zero-point and thermal terms of a rigid rotor and harmonic oscillator, with Grimme's free-rotor entropy for soft modes, at 1 mol/L. Each state is the lowest arrangement that was found for it, with no symmetry number or entropy of conformers, so values are for one bond. Changes of conformer and of hydrogen bonds, the moves of protons away from an intermediate's centre or within the reactants' and products' complexes, and a metal's uptake of water are all taken to be fast.", "barriers_and_rates": "The barrier is the largest rise in free energy along the path, from the separate reactants, their complex, or any intermediate that is reached before that rise's top. B3LYP-D4, with estimated thermal terms, judges which minima off the path are so reached. But where such a minimum seemed deep enough to raise the barrier, and its way in lay within about 30 kJ/mol of that top, ωB97M-V at 25 °C settles it for all methods. Every method's barrier is along the path that is lowest by ωB97M-V, which needn't be its own lowest. Rates are Eyring's, with no tunnelling or recrossing. The continuum is that of pure water at 25 °C at every temperature, which is a rough stand-in for a hot or concentrated bath, and its own entropy is counted in the energy. Bringing molecules together costs a gas's entropy here, so a barrier from the separate reactants probably grows too fast with temperature, by roughly 15 kJ/mol in 100 K, and these rates give no reliable activation energy."}, "known_errors": "These calculations missed their check against measurements, in every method. On 31 measured rates of molecules in water, ωB97M-V's barriers are 13 kJ/mol (17%) off on average, which is over a hundredfold in rate. It orders 49 of 53 clearly different pairs of molecules' rates rightly, but its differences are about as far off as the measured ones are large. Against 19 etch rates of Si, Ge and their compounds, each taken as one site's barrier, it's 27 kJ/mol (30%) off, and orders only 16 of 21 clear pairs rightly, so it doesn't predict selectivities. Its 22 activation energies are 30 kJ/mol (51%) too low on average. No molecule tested an oxidation, fluoride's attack on Si, or any bond of Si or Ge but Si–O, and nothing tested HfO₂, ZrO₂, a low-k film or any III–V compound but AlN. For Si–N bonds, ωB97M-V's barriers are 38 kJ/mol (40%) too low on average against six etch rates of silicon nitride, and they wrongly make it faster than silica in dilute HF. In our own tests, three new searches in place of the one, with an earlier and less thorough way of following them up, moved 102 barriers by 4 kJ/mol (6%) on average, 13 of them by over 10, and by at most 26. Converging and vibrating the structures again in a triple-zeta basis on every atom moved 21 smaller cases' barriers by 1.2 kJ/mol (1.4%) on average, and by at most 4. The forces leave out the grid's response. Adding it, on a finer grid, moved 34 structures' free energies by 0.3 kJ/mol on average (0.4% of a typical barrier), and by at most 3.", "separate_reactants": {"about": "The zero of every level is the cluster alone at 1 mol/L, and the etchant together with its waters at 1 mol/L, each in the continuum. That leaves out the coming together of HF and H₃O⁺ from a dilute bath, whose free energy is +21 kJ/mol by ωB97M-V at 1 mol/L, from three waters round each.", "cluster": {"centre": "Si2", "centre's_charge": 1.97, "centre's_neighbours": [{"atoms": "Si2–N5", "group": "NH(Si), which leaves", "length_ang": 1.686, "bond_order": 0.83, "charge": -1.21, "hydrogen_bonds_accepted": 0}, {"atoms": "Si2–N1", "group": "NH₂", "length_ang": 1.676, "bond_order": 0.87, "charge": -1.06, "hydrogen_bonds_accepted": 0, "angle_from_the_leaving_atom": 112}, {"atoms": "Si2–F3", "group": "F", "length_ang": 1.616, "bond_order": 0.62, "charge": -0.59, "hydrogen_bonds_accepted": 0, "angle_from_the_leaving_atom": 107}, {"atoms": "Si2–F4", "group": "F", "length_ang": 1.615, "bond_order": 0.62, "charge": -0.59, "hydrogen_bonds_accepted": 0, "angle_from_the_leaving_atom": 114}], "highest_filled_eV": -10.246, "lowest_empty_eV": 0.798}, "etchant_with_its_waters": {"molecules": "HF + H₃O⁺ + 3 H₂O", "highest_filled_eV": -12.274, "imaginary_modes_counted_as_real_per_cm": ["30i"]}}, "mechanism": "associative: the centre takes a new group, and the bond breaks afterwards", "lowest_path_found": [{"point": "the reactants' complex", "molecules": "Si₂H₇N₂F₂⁺ + HF + 4 H₂O", "free_energy_at_25_C_kJ_per_mol": {"ωB97M-V": 16.5, "PBE0-D3(BJ)": 13.8, "r²SCAN-D4": 14.4, "LC-ωPBE-D3(BJ)": 18.5, "ωB97M-V in C-PCM": 14.8}, "energy_without_thermal_terms_by_ωB97M-V_kJ_per_mol": -49.5, "centre": "Si2", "centre's_charge": 2.02, "centre's_neighbours": [{"atoms": "Si2–N5", "group": "NH(Si), which leaves", "length_ang": 1.657, "bond_order": 0.9, "charge": -1.21, "hydrogen_bonds_accepted": 0}, {"atoms": "Si2–N1", "group": "NH₃", "length_ang": 1.793, "bond_order": 0.6, "charge": -0.83, "hydrogen_bonds_accepted": 0, "angle_from_the_leaving_atom": 113}, {"atoms": "Si2–F3", "group": "F", "length_ang": 1.591, "bond_order": 0.67, "charge": -0.56, "hydrogen_bonds_accepted": 0, "angle_from_the_leaving_atom": 116}, {"atoms": "Si2–F4", "group": "F", "length_ang": 1.589, "bond_order": 0.67, "charge": -0.56, "hydrogen_bonds_accepted": 0, "angle_from_the_leaving_atom": 112}]}, {"point": "saddle 1", "what": "Between the two ends of its descents, Si2–O10 forms and H23 moves from F7 to O9.", "unstable_mode_per_cm": "155i", "that_mode_mostly_changes": ["Si2–O10"], "free_energy_at_25_C_kJ_per_mol": {"ωB97M-V": 22.2, "PBE0-D3(BJ)": 28.4, "r²SCAN-D4": 24.3, "LC-ωPBE-D3(BJ)": 27.5, "ωB97M-V in C-PCM": 20.8}, "energy_without_thermal_terms_by_ωB97M-V_kJ_per_mol": -49.3, "centre": "Si2", "centre's_charge": 1.97, "centre's_neighbours": [{"atoms": "Si2–N5", "group": "NH(Si), which leaves", "length_ang": 1.675, "bond_order": 0.88, "charge": -1.19, "hydrogen_bonds_accepted": 0}, {"atoms": "Si2–N1", "group": "NH₃", "length_ang": 1.814, "bond_order": 0.58, "charge": -0.8, "hydrogen_bonds_accepted": 0, "angle_from_the_leaving_atom": 119}, {"atoms": "Si2–F3", "group": "F", "length_ang": 1.599, "bond_order": 0.65, "charge": -0.56, "hydrogen_bonds_accepted": 0, "angle_from_the_leaving_atom": 123}, {"atoms": "Si2–F4", "group": "F", "length_ang": 1.624, "bond_order": 0.61, "charge": -0.6, "hydrogen_bonds_accepted": 0, "angle_from_the_leaving_atom": 103}, {"atoms": "Si2–O10", "group": "OH₂", "length_ang": 2.331, "bond_order": 0.19, "charge": -0.71, "hydrogen_bonds_accepted": 1, "angle_from_the_leaving_atom": 86}], "other_changing_bonds": [{"atoms": "F7–H23", "length_ang": 1.088, "bond_order": 0.46}, {"atoms": "O9–H23", "length_ang": 1.277, "bond_order": 0.36}]}, {"point": "intermediate 1", "what": "an adduct", "molecules": "Si₂H₉N₂OF₂⁺ + HF + 3 H₂O", "free_energy_at_25_C_kJ_per_mol": {"ωB97M-V": -19.6, "PBE0-D3(BJ)": -18.8, "r²SCAN-D4": -23.1, "LC-ωPBE-D3(BJ)": -21.2, "ωB97M-V in C-PCM": -15.7}, "energy_without_thermal_terms_by_ωB97M-V_kJ_per_mol": -94.0, "centre": "Si2", "centre's_charge": 1.93, "centre's_neighbours": [{"atoms": "Si2–N5", "group": "NH(Si), which leaves", "length_ang": 1.704, "bond_order": 0.81, "charge": -1.19, "hydrogen_bonds_accepted": 0}, {"atoms": "Si2–N1", "group": "NH₃", "length_ang": 1.948, "bond_order": 0.46, "charge": -0.77, "hydrogen_bonds_accepted": 0, "angle_from_the_leaving_atom": 92}, {"atoms": "Si2–F3", "group": "F", "length_ang": 1.678, "bond_order": 0.53, "charge": -0.62, "hydrogen_bonds_accepted": 0, "angle_from_the_leaving_atom": 93}, {"atoms": "Si2–F4", "group": "F", "length_ang": 1.633, "bond_order": 0.6, "charge": -0.59, "hydrogen_bonds_accepted": 0, "angle_from_the_leaving_atom": 123}, {"atoms": "Si2–O8", "group": "OH₂", "length_ang": 1.723, "bond_order": 0.57, "charge": -0.74, "hydrogen_bonds_accepted": 0, "angle_from_the_leaving_atom": 124}]}, {"point": "saddle 2", "what": "Between the two ends of its descents, H19 moves from O8 to O11, H25 moves from F7 to O10 and H26 moves from O11 to F7.", "unstable_mode_per_cm": "251i", "that_mode_mostly_changes": ["O11–H19", "O8–H19"], "free_energy_at_25_C_kJ_per_mol": {"ωB97M-V": -16.6, "PBE0-D3(BJ)": -17.0, "r²SCAN-D4": -23.6, "LC-ωPBE-D3(BJ)": -19.0, "ωB97M-V in C-PCM": -14.5}, "energy_without_thermal_terms_by_ωB97M-V_kJ_per_mol": -91.2, "centre": "Si2", "centre's_charge": 1.93, "centre's_neighbours": [{"atoms": "Si2–N5", "group": "NH(Si), which leaves", "length_ang": 1.72, "bond_order": 0.78, "charge": -1.18, "hydrogen_bonds_accepted": 1}, {"atoms": "Si2–N1", "group": "NH₃", "length_ang": 1.948, "bond_order": 0.46, "charge": -0.78, "hydrogen_bonds_accepted": 0, "angle_from_the_leaving_atom": 92}, {"atoms": "Si2–F3", "group": "F", "length_ang": 1.631, "bond_order": 0.61, "charge": -0.59, "hydrogen_bonds_accepted": 0, "angle_from_the_leaving_atom": 124}, {"atoms": "Si2–F4", "group": "F", "length_ang": 1.678, "bond_order": 0.53, "charge": -0.62, "hydrogen_bonds_accepted": 0, "angle_from_the_leaving_atom": 92}, {"atoms": "Si2–O8", "group": "OH₂", "length_ang": 1.714, "bond_order": 0.59, "charge": -0.76, "hydrogen_bonds_accepted": 0, "angle_from_the_leaving_atom": 121}], "other_changing_bonds": [{"atoms": "F7–H25", "length_ang": 1.041, "bond_order": 0.52}, {"atoms": "F7–H26", "length_ang": 1.674, "bond_order": 0.1}, {"atoms": "O8–H19", "length_ang": 1.146, "bond_order": 0.47}, {"atoms": "O10–H25", "length_ang": 1.357, "bond_order": 0.3}, {"atoms": "O11–H19", "length_ang": 1.277, "bond_order": 0.35}]}, {"point": "intermediate 2", "what": "an adduct", "molecules": "Si₂H₈N₂OF₂ + HF + H₃O⁺ + 2 H₂O", "free_energy_at_25_C_kJ_per_mol": {"ωB97M-V": -22.7, "PBE0-D3(BJ)": -23.2, "r²SCAN-D4": -26.8, "LC-ωPBE-D3(BJ)": -25.9, "ωB97M-V in C-PCM": -17.7}, "energy_without_thermal_terms_by_ωB97M-V_kJ_per_mol": -100.5, "centre": "Si2", "centre's_charge": 1.92, "centre's_neighbours": [{"atoms": "Si2–N5", "group": "NH(Si), which leaves", "length_ang": 1.733, "bond_order": 0.75, "charge": -1.18, "hydrogen_bonds_accepted": 1}, {"atoms": "Si2–N1", "group": "NH₃", "length_ang": 1.956, "bond_order": 0.44, "charge": -0.77, "hydrogen_bonds_accepted": 0, "angle_from_the_leaving_atom": 91}, {"atoms": "Si2–F3", "group": "F", "length_ang": 1.636, "bond_order": 0.59, "charge": -0.6, "hydrogen_bonds_accepted": 0, "angle_from_the_leaving_atom": 120}, {"atoms": "Si2–F4", "group": "F", "length_ang": 1.689, "bond_order": 0.52, "charge": -0.62, "hydrogen_bonds_accepted": 0, "angle_from_the_leaving_atom": 92}, {"atoms": "Si2–O8", "group": "OH", "length_ang": 1.68, "bond_order": 0.67, "charge": -0.85, "hydrogen_bonds_accepted": 1, "angle_from_the_leaving_atom": 123}]}, {"point": "saddle 3", "what": "Between the two ends of its descents, H24 moves from O10 to N5.", "unstable_mode_per_cm": "958i", "that_mode_mostly_changes": ["N5–H24", "O10–H24"], "free_energy_at_25_C_kJ_per_mol": {"ωB97M-V": -18.1, "PBE0-D3(BJ)": -21.9, "r²SCAN-D4": -28.0, "LC-ωPBE-D3(BJ)": -23.1, "ωB97M-V in C-PCM": -14.7}, "energy_without_thermal_terms_by_ωB97M-V_kJ_per_mol": -89.7, "centre": "Si2", "centre's_charge": 1.94, "centre's_neighbours": [{"atoms": "Si2–N5", "group": "NH(Si), which leaves", "length_ang": 1.792, "bond_order": 0.63, "charge": -1.07, "hydrogen_bonds_accepted": 1}, {"atoms": "Si2–N1", "group": "NH₃", "length_ang": 1.944, "bond_order": 0.46, "charge": -0.77, "hydrogen_bonds_accepted": 0, "angle_from_the_leaving_atom": 90}, {"atoms": "Si2–F3", "group": "F", "length_ang": 1.627, "bond_order": 0.61, "charge": -0.59, "hydrogen_bonds_accepted": 0, "angle_from_the_leaving_atom": 117}, {"atoms": "Si2–F4", "group": "F", "length_ang": 1.682, "bond_order": 0.53, "charge": -0.61, "hydrogen_bonds_accepted": 0, "angle_from_the_leaving_atom": 91}, {"atoms": "Si2–O8", "group": "OH", "length_ang": 1.662, "bond_order": 0.72, "charge": -0.86, "hydrogen_bonds_accepted": 1, "angle_from_the_leaving_atom": 121}], "other_changing_bonds": [{"atoms": "N5–H24", "length_ang": 1.295, "bond_order": 0.43}, {"atoms": "O10–H24", "length_ang": 1.228, "bond_order": 0.41}]}, {"point": "intermediate 3", "what": "an adduct", "molecules": "Si₂H₉N₂OF₂⁺ + HF + 3 H₂O", "free_energy_at_25_C_kJ_per_mol": {"ωB97M-V": -49.7, "PBE0-D3(BJ)": -45.9, "r²SCAN-D4": -51.9, "LC-ωPBE-D3(BJ)": -50.0, "ωB97M-V in C-PCM": -54.2}, "energy_without_thermal_terms_by_ωB97M-V_kJ_per_mol": -129.9, "centre": "Si2", "centre's_charge": 1.96, "centre's_neighbours": [{"atoms": "Si2–N5", "group": "NH₂(Si), which leaves", "length_ang": 1.928, "bond_order": 0.48, "charge": -0.93, "hydrogen_bonds_accepted": 0}, {"atoms": "Si2–N1", "group": "NH₃", "length_ang": 1.91, "bond_order": 0.5, "charge": -0.77, "hydrogen_bonds_accepted": 0, "angle_from_the_leaving_atom": 176}, {"atoms": "Si2–F3", "group": "F", "length_ang": 1.625, "bond_order": 0.6, "charge": -0.59, "hydrogen_bonds_accepted": 0, "angle_from_the_leaving_atom": 89}, {"atoms": "Si2–F4", "group": "F", "length_ang": 1.624, "bond_order": 0.6, "charge": -0.59, "hydrogen_bonds_accepted": 0, "angle_from_the_leaving_atom": 89}, {"atoms": "Si2–O10", "group": "OH", "length_ang": 1.629, "bond_order": 0.77, "charge": -0.9, "hydrogen_bonds_accepted": 1, "angle_from_the_leaving_atom": 89}]}, {"point": "saddle 4", "what": "Between the two ends of its descents, Si2–F7 forms, H21 moves from O10 to O9 and H25 moves from F7 to O10.", "unstable_mode_per_cm": "91i", "that_mode_mostly_changes": ["Si2–F7"], "free_energy_at_25_C_kJ_per_mol": {"ωB97M-V": -30.2, "PBE0-D3(BJ)": -18.1, "r²SCAN-D4": -27.4, "LC-ωPBE-D3(BJ)": -25.0, "ωB97M-V in C-PCM": -35.2}, "energy_without_thermal_terms_by_ωB97M-V_kJ_per_mol": -111.9, "centre": "Si2", "centre's_charge": 1.93, "centre's_neighbours": [{"atoms": "Si2–N5", "group": "NH₂(Si), which leaves", "length_ang": 1.921, "bond_order": 0.48, "charge": -0.93, "hydrogen_bonds_accepted": 0}, {"atoms": "Si2–N1", "group": "NH₃", "length_ang": 1.902, "bond_order": 0.51, "charge": -0.77, "hydrogen_bonds_accepted": 0, "angle_from_the_leaving_atom": 170}, {"atoms": "Si2–F3", "group": "F", "length_ang": 1.634, "bond_order": 0.58, "charge": -0.61, "hydrogen_bonds_accepted": 0, "angle_from_the_leaving_atom": 94}, {"atoms": "Si2–F4", "group": "F", "length_ang": 1.65, "bond_order": 0.57, "charge": -0.61, "hydrogen_bonds_accepted": 0, "angle_from_the_leaving_atom": 87}, {"atoms": "Si2–F7", "group": "FH", "length_ang": 2.442, "bond_order": 0.12, "charge": -0.55, "hydrogen_bonds_accepted": 0, "angle_from_the_leaving_atom": 82}, {"atoms": "Si2–O8", "group": "OH", "length_ang": 1.65, "bond_order": 0.72, "charge": -0.92, "hydrogen_bonds_accepted": 0, "angle_from_the_leaving_atom": 89}], "other_changing_bonds": [{"atoms": "F7–H25", "length_ang": 1.043, "bond_order": 0.51}, {"atoms": "O10–H25", "length_ang": 1.352, "bond_order": 0.3}]}, {"point": "intermediate 4", "what": "an adduct", "molecules": "Si₂H₉N₂OF₃ + H₃O⁺ + 2 H₂O", "free_energy_at_25_C_kJ_per_mol": {"ωB97M-V": -98.1, "PBE0-D3(BJ)": -87.2, "r²SCAN-D4": -98.7, "LC-ωPBE-D3(BJ)": -95.9, "ωB97M-V in C-PCM": -99.9}, "energy_without_thermal_terms_by_ωB97M-V_kJ_per_mol": -184.8, "centre": "Si2", "centre's_charge": 1.92, "centre's_neighbours": [{"atoms": "Si2–N5", "group": "NH₂(Si), which leaves", "length_ang": 1.939, "bond_order": 0.46, "charge": -0.93, "hydrogen_bonds_accepted": 0}, {"atoms": "Si2–N1", "group": "NH₃", "length_ang": 1.928, "bond_order": 0.47, "charge": -0.76, "hydrogen_bonds_accepted": 0, "angle_from_the_leaving_atom": 177}, {"atoms": "Si2–F3", "group": "F", "length_ang": 1.699, "bond_order": 0.49, "charge": -0.62, "hydrogen_bonds_accepted": 1, "angle_from_the_leaving_atom": 90}, {"atoms": "Si2–F4", "group": "F", "length_ang": 1.689, "bond_order": 0.52, "charge": -0.64, "hydrogen_bonds_accepted": 0, "angle_from_the_leaving_atom": 90}, {"atoms": "Si2–F7", "group": "F", "length_ang": 1.695, "bond_order": 0.51, "charge": -0.62, "hydrogen_bonds_accepted": 0, "angle_from_the_leaving_atom": 89}, {"atoms": "Si2–O8", "group": "OH", "length_ang": 1.755, "bond_order": 0.55, "charge": -0.85, "hydrogen_bonds_accepted": 1, "angle_from_the_leaving_atom": 91}], "imaginary_modes_counted_as_real_per_cm": ["75i"]}, {"point": "saddle 5", "what": "Between the two ends of its descents, Si2–N5 breaks.", "unstable_mode_per_cm": "109i", "that_mode_mostly_changes": ["Si2–N5"], "free_energy_at_25_C_kJ_per_mol": {"ωB97M-V": -54.2, "PBE0-D3(BJ)": -44.6, "r²SCAN-D4": -54.9, "LC-ωPBE-D3(BJ)": -49.2, "ωB97M-V in C-PCM": -49.0}, "energy_without_thermal_terms_by_ωB97M-V_kJ_per_mol": -134.0, "centre": "Si2", "centre's_charge": 2.01, "centre's_neighbours": [{"atoms": "Si2–N5", "group": "NH₂(Si), which leaves", "length_ang": 3.135, "bond_order": 0.04, "charge": -1.02, "hydrogen_bonds_accepted": 1}, {"atoms": "Si2–N1", "group": "NH₃", "length_ang": 1.877, "bond_order": 0.52, "charge": -0.77, "hydrogen_bonds_accepted": 0, "angle_from_the_leaving_atom": 69}, {"atoms": "Si2–F3", "group": "F", "length_ang": 1.67, "bond_order": 0.54, "charge": -0.62, "hydrogen_bonds_accepted": 0, "angle_from_the_leaving_atom": 84}, {"atoms": "Si2–F4", "group": "F", "length_ang": 1.619, "bond_order": 0.61, "charge": -0.59, "hydrogen_bonds_accepted": 0, "angle_from_the_leaving_atom": 172}, {"atoms": "Si2–F7", "group": "F", "length_ang": 1.677, "bond_order": 0.52, "charge": -0.61, "hydrogen_bonds_accepted": 1, "angle_from_the_leaving_atom": 82}, {"atoms": "Si2–O8", "group": "OH", "length_ang": 1.681, "bond_order": 0.69, "charge": -0.84, "hydrogen_bonds_accepted": 1, "angle_from_the_leaving_atom": 77}]}, {"point": "the products' complex", "molecules": "SiH₄NOF₃ + SiH₆N⁺ + 3 H₂O", "free_energy_at_25_C_kJ_per_mol": {"ωB97M-V": -110.4, "PBE0-D3(BJ)": -102.6, "r²SCAN-D4": -107.8, "LC-ωPBE-D3(BJ)": -105.7, "ωB97M-V in C-PCM": -117.7}, "energy_without_thermal_terms_by_ωB97M-V_kJ_per_mol": -188.9, "centre": "Si2", "centre's_charge": 2.02, "centre's_neighbours": [{"atoms": "Si2–N5", "group": "NH₃(Si), which leaves", "length_ang": 4.434, "bond_order": 0, "charge": -0.8, "hydrogen_bonds_accepted": 0}, {"atoms": "Si2–N1", "group": "NH₃", "length_ang": 1.915, "bond_order": 0.47, "charge": -0.78, "hydrogen_bonds_accepted": 0}, {"atoms": "Si2–F3", "group": "F", "length_ang": 1.626, "bond_order": 0.6, "charge": -0.59, "hydrogen_bonds_accepted": 0}, {"atoms": "Si2–F4", "group": "F", "length_ang": 1.691, "bond_order": 0.53, "charge": -0.6, "hydrogen_bonds_accepted": 1}, {"atoms": "Si2–F7", "group": "F", "length_ang": 1.628, "bond_order": 0.6, "charge": -0.59, "hydrogen_bonds_accepted": 0}, {"atoms": "Si2–O8", "group": "OH", "length_ang": 1.654, "bond_order": 0.72, "charge": -0.89, "hydrogen_bonds_accepted": 1}], "imaginary_modes_counted_as_real_per_cm": ["11i"]}], "another_path": {"mechanism": "associative: the centre takes a new group, and the bond breaks afterwards", "points": ["the reactants' complex", {"point": "saddle 6", "what": "Between the two ends of its descents, Si2–F7 forms.", "unstable_mode_per_cm": "34i", "that_mode_mostly_changes": ["Si2–F7"], "free_energy_at_25_C_kJ_per_mol": {"ωB97M-V": 25.6, "PBE0-D3(BJ)": 25.1, "r²SCAN-D4": 21.9, "LC-ωPBE-D3(BJ)": 28.4, "ωB97M-V in C-PCM": 23.6}, "energy_without_thermal_terms_by_ωB97M-V_kJ_per_mol": -45.1, "centre": "Si2", "centre's_charge": 2.01, "centre's_neighbours": [{"atoms": "Si2–N5", "group": "NH(Si), which leaves", "length_ang": 1.66, "bond_order": 0.89, "charge": -1.21, "hydrogen_bonds_accepted": 0}, {"atoms": "Si2–N1", "group": "NH₃", "length_ang": 1.799, "bond_order": 0.6, "charge": -0.82, "hydrogen_bonds_accepted": 0, "angle_from_the_leaving_atom": 115}, {"atoms": "Si2–F3", "group": "F", "length_ang": 1.59, "bond_order": 0.67, "charge": -0.56, "hydrogen_bonds_accepted": 0, "angle_from_the_leaving_atom": 116}, {"atoms": "Si2–F4", "group": "F", "length_ang": 1.593, "bond_order": 0.66, "charge": -0.56, "hydrogen_bonds_accepted": 0, "angle_from_the_leaving_atom": 111}, {"atoms": "Si2–F7", "group": "F", "length_ang": 3.009, "bond_order": 0.04, "charge": -0.65, "hydrogen_bonds_accepted": 3, "angle_from_the_leaving_atom": 67}]}, {"point": "intermediate 5", "what": "an adduct", "molecules": "Si₂H₇N₂F₃ + H₃O⁺ + 3 H₂O", "free_energy_at_25_C_kJ_per_mol": {"ωB97M-V": -54.0, "PBE0-D3(BJ)": -48.0, "r²SCAN-D4": -51.6, "LC-ωPBE-D3(BJ)": -51.4, "ωB97M-V in C-PCM": -50.0}, "energy_without_thermal_terms_by_ωB97M-V_kJ_per_mol": -129.2, "centre": "Si2", "centre's_charge": 1.96, "centre's_neighbours": [{"atoms": "Si2–N5", "group": "NH(Si), which leaves", "length_ang": 1.706, "bond_order": 0.8, "charge": -1.19, "hydrogen_bonds_accepted": 0}, {"atoms": "Si2–N1", "group": "NH₃", "length_ang": 1.939, "bond_order": 0.46, "charge": -0.78, "hydrogen_bonds_accepted": 0, "angle_from_the_leaving_atom": 92}, {"atoms": "Si2–F3", "group": "F", "length_ang": 1.652, "bond_order": 0.56, "charge": -0.59, "hydrogen_bonds_accepted": 1, "angle_from_the_leaving_atom": 122}, {"atoms": "Si2–F4", "group": "F", "length_ang": 1.684, "bond_order": 0.53, "charge": -0.62, "hydrogen_bonds_accepted": 0, "angle_from_the_leaving_atom": 92}, {"atoms": "Si2–F7", "group": "F", "length_ang": 1.635, "bond_order": 0.6, "charge": -0.6, "hydrogen_bonds_accepted": 0, "angle_from_the_leaving_atom": 125}]}, {"point": "saddle 7", "what": "Between the two ends of its descents, H26 moves from O11 to N5.", "unstable_mode_per_cm": "841i", "that_mode_mostly_changes": ["N5–H26", "O11–H26"], "free_energy_at_25_C_kJ_per_mol": {"ωB97M-V": -30.5, "PBE0-D3(BJ)": -30.4, "r²SCAN-D4": -34.7, "LC-ωPBE-D3(BJ)": -29.4, "ωB97M-V in C-PCM": -34.4}, "energy_without_thermal_terms_by_ωB97M-V_kJ_per_mol": -101.7, "centre": "Si2", "centre's_charge": 1.99, "centre's_neighbours": [{"atoms": "Si2–N5", "group": "NH(Si), which leaves", "length_ang": 1.769, "bond_order": 0.66, "charge": -1.11, "hydrogen_bonds_accepted": 1}, {"atoms": "Si2–N1", "group": "NH₃", "length_ang": 1.932, "bond_order": 0.47, "charge": -0.78, "hydrogen_bonds_accepted": 0, "angle_from_the_leaving_atom": 91}, {"atoms": "Si2–F3", "group": "F", "length_ang": 1.627, "bond_order": 0.61, "charge": -0.59, "hydrogen_bonds_accepted": 0, "angle_from_the_leaving_atom": 121}, {"atoms": "Si2–F4", "group": "F", "length_ang": 1.674, "bond_order": 0.54, "charge": -0.61, "hydrogen_bonds_accepted": 0, "angle_from_the_leaving_atom": 93}, {"atoms": "Si2–F7", "group": "F", "length_ang": 1.629, "bond_order": 0.61, "charge": -0.59, "hydrogen_bonds_accepted": 0, "angle_from_the_leaving_atom": 120}], "other_changing_bonds": [{"atoms": "N5–H26", "length_ang": 1.352, "bond_order": 0.37}, {"atoms": "O11–H26", "length_ang": 1.178, "bond_order": 0.46}]}, {"point": "intermediate 6", "what": "an adduct", "molecules": "Si₂H₈N₂F₃⁺ + 4 H₂O", "free_energy_at_25_C_kJ_per_mol": {"ωB97M-V": -54.9, "PBE0-D3(BJ)": -47.1, "r²SCAN-D4": -52.6, "LC-ωPBE-D3(BJ)": -50.0, "ωB97M-V in C-PCM": -63.7}, "energy_without_thermal_terms_by_ωB97M-V_kJ_per_mol": -130.3, "centre": "Si2", "centre's_charge": 2.01, "centre's_neighbours": [{"atoms": "Si2–N5", "group": "NH₂(Si), which leaves", "length_ang": 1.889, "bond_order": 0.53, "charge": -0.95, "hydrogen_bonds_accepted": 0}, {"atoms": "Si2–N1", "group": "NH₃", "length_ang": 1.879, "bond_order": 0.53, "charge": -0.78, "hydrogen_bonds_accepted": 0, "angle_from_the_leaving_atom": 177}, {"atoms": "Si2–F3", "group": "F", "length_ang": 1.618, "bond_order": 0.61, "charge": -0.58, "hydrogen_bonds_accepted": 0, "angle_from_the_leaving_atom": 91}, {"atoms": "Si2–F4", "group": "F", "length_ang": 1.618, "bond_order": 0.61, "charge": -0.58, "hydrogen_bonds_accepted": 0, "angle_from_the_leaving_atom": 89}, {"atoms": "Si2–F7", "group": "F", "length_ang": 1.623, "bond_order": 0.6, "charge": -0.58, "hydrogen_bonds_accepted": 1, "angle_from_the_leaving_atom": 90}]}, {"point": "saddle 8", "what": "Between the two ends of its descents, Si2–O8 forms.", "unstable_mode_per_cm": "67i", "that_mode_mostly_changes": ["Si2–O8"], "free_energy_at_25_C_kJ_per_mol": {"ωB97M-V": -47.6, "PBE0-D3(BJ)": -35.8, "r²SCAN-D4": -43.0, "LC-ωPBE-D3(BJ)": -40.7, "ωB97M-V in C-PCM": -56.8}, "energy_without_thermal_terms_by_ωB97M-V_kJ_per_mol": -125.7, "centre": "Si2", "centre's_charge": 2.0, "centre's_neighbours": [{"atoms": "Si2–N5", "group": "NH₂(Si), which leaves", "length_ang": 1.894, "bond_order": 0.53, "charge": -0.94, "hydrogen_bonds_accepted": 0}, {"atoms": "Si2–N1", "group": "NH₃", "length_ang": 1.884, "bond_order": 0.53, "charge": -0.78, "hydrogen_bonds_accepted": 0, "angle_from_the_leaving_atom": 176}, {"atoms": "Si2–F3", "group": "F", "length_ang": 1.622, "bond_order": 0.6, "charge": -0.59, "hydrogen_bonds_accepted": 0, "angle_from_the_leaving_atom": 89}, {"atoms": "Si2–F4", "group": "F", "length_ang": 1.621, "bond_order": 0.6, "charge": -0.58, "hydrogen_bonds_accepted": 0, "angle_from_the_leaving_atom": 92}, {"atoms": "Si2–F7", "group": "F", "length_ang": 1.621, "bond_order": 0.61, "charge": -0.59, "hydrogen_bonds_accepted": 0, "angle_from_the_leaving_atom": 90}, {"atoms": "Si2–O8", "group": "OH₂", "length_ang": 3.155, "bond_order": 0.04, "charge": -0.76, "hydrogen_bonds_accepted": 1, "angle_from_the_leaving_atom": 88}]}, {"point": "intermediate 7", "what": "an adduct", "molecules": "Si₂H₁₀N₂OF₃⁺ + 3 H₂O", "free_energy_at_25_C_kJ_per_mol": {"ωB97M-V": -104.4, "PBE0-D3(BJ)": -92.2, "r²SCAN-D4": -101.3, "LC-ωPBE-D3(BJ)": -102.9, "ωB97M-V in C-PCM": -111.4}, "energy_without_thermal_terms_by_ωB97M-V_kJ_per_mol": -192.3, "centre": "Si2", "centre's_charge": 1.94, "centre's_neighbours": [{"atoms": "Si2–N5", "group": "NH₂(Si), which leaves", "length_ang": 1.934, "bond_order": 0.47, "charge": -0.93, "hydrogen_bonds_accepted": 0}, {"atoms": "Si2–N1", "group": "NH₃", "length_ang": 1.919, "bond_order": 0.48, "charge": -0.76, "hydrogen_bonds_accepted": 0, "angle_from_the_leaving_atom": 179}, {"atoms": "Si2–F3", "group": "F", "length_ang": 1.675, "bond_order": 0.52, "charge": -0.64, "hydrogen_bonds_accepted": 0, "angle_from_the_leaving_atom": 90}, {"atoms": "Si2–F4", "group": "F", "length_ang": 1.675, "bond_order": 0.52, "charge": -0.64, "hydrogen_bonds_accepted": 0, "angle_from_the_leaving_atom": 90}, {"atoms": "Si2–F7", "group": "F", "length_ang": 1.674, "bond_order": 0.54, "charge": -0.63, "hydrogen_bonds_accepted": 0, "angle_from_the_leaving_atom": 90}, {"atoms": "Si2–O8", "group": "OH₂", "length_ang": 1.814, "bond_order": 0.45, "charge": -0.72, "hydrogen_bonds_accepted": 0, "angle_from_the_leaving_atom": 90}]}, {"point": "saddle 9", "what": "Between the two ends of its descents, H23 moves from O8 to O9.", "unstable_mode_per_cm": "423i", "that_mode_mostly_changes": ["O9–H23", "O8–H23"], "free_energy_at_25_C_kJ_per_mol": {"ωB97M-V": -104.8, "PBE0-D3(BJ)": -94.5, "r²SCAN-D4": -106.3, "LC-ωPBE-D3(BJ)": -103.7, "ωB97M-V in C-PCM": -109.1}, "energy_without_thermal_terms_by_ωB97M-V_kJ_per_mol": -184.5, "note": "By ωB97M-V, with the thermal terms, it lies under a neighbouring minimum, and so is no barrier from that side.", "centre": "Si2", "centre's_charge": 1.93, "centre's_neighbours": [{"atoms": "Si2–N5", "group": "NH₂(Si), which leaves", "length_ang": 1.927, "bond_order": 0.48, "charge": -0.93, "hydrogen_bonds_accepted": 0}, {"atoms": "Si2–N1", "group": "NH₃", "length_ang": 1.92, "bond_order": 0.48, "charge": -0.76, "hydrogen_bonds_accepted": 0, "angle_from_the_leaving_atom": 179}, {"atoms": "Si2–F3", "group": "F", "length_ang": 1.689, "bond_order": 0.5, "charge": -0.62, "hydrogen_bonds_accepted": 1, "angle_from_the_leaving_atom": 90}, {"atoms": "Si2–F4", "group": "F", "length_ang": 1.68, "bond_order": 0.52, "charge": -0.64, "hydrogen_bonds_accepted": 0, "angle_from_the_leaving_atom": 91}, {"atoms": "Si2–F7", "group": "F", "length_ang": 1.684, "bond_order": 0.52, "charge": -0.62, "hydrogen_bonds_accepted": 0, "angle_from_the_leaving_atom": 90}, {"atoms": "Si2–O8", "group": "OH₂", "length_ang": 1.798, "bond_order": 0.49, "charge": -0.77, "hydrogen_bonds_accepted": 0, "angle_from_the_leaving_atom": 91}], "other_changing_bonds": [{"atoms": "O8–H23", "length_ang": 1.176, "bond_order": 0.45}, {"atoms": "O9–H23", "length_ang": 1.24, "bond_order": 0.39}]}, "intermediate 4", "saddle 5", "the products' complex"]}, "net_reaction": {"about": "That bond's reaction with the neutral reagent, between separate molecules in the continuum with no explicit water, each at 1 mol/L but for water, which is pure. Against eight measured equilibria, ωB97M-V's net reactions are 28 kJ/mol (109%) too favourable for the four in which HF replaces a borate's OH, and 6 (47%) off on average for the rest. Against the NBS tables (Wagman et al., J. Phys. Chem. Ref. Data 11, Suppl. 2, 1982), ωB97M-V in SMD hydrates a lone HF 14 kJ/mol (43%) too weakly, and a water 4 kJ/mol (16%) too strongly, which by itself makes the side with HF too high.", "smiles": "F + N[Si](F)(F)N[SiH3] >> N[SiH3] + N[Si](F)(F)F", "free_energy_at_25_C_kJ_per_mol": {"ωB97M-V": -58.0, "PBE0-D3(BJ)": -54.3, "r²SCAN-D4": -63.6, "LC-ωPBE-D3(BJ)": -52.3, "CCSD(T)": -59.2, "ωB97M-V in C-PCM": -59.7}, "energy_without_thermal_terms_by_ωB97M-V_kJ_per_mol": -50.5}, "other_saddles_or_held_points": {"about": "These are the structures' own B3LYP-D4 energies, with no thermal terms, above the reactants' complex. None is on the paths above.", "list": [{"between": ["the products' complex", "intermediate 7"], "is_a_saddle": true, "energy_kJ_per_mol": -47.3, "changing_bonds_ang": ["Si–N 3.06", "O–H 1.47", "O–H 1.05"]}]}, "starts_in_the_search": 8858, "series": ["Si–NHSiH₃, with NH₂ or F on the centre, in which what changes is the number of F groups on the centre", "Si(NH₂)F₂–NHSiH₃ with each etchant"], "structures_ang": {"the separate cluster": ["N 0.248 1.161 1.427", "Si 1.192 0.328 0.321", "F 2.471 -0.463 0.915", "F 1.914 1.456 -0.581", "N 0.290 -0.795 -0.556", "Si -1.391 -0.720 -1.014", "H 0.493 2.091 1.761", "H -0.384 0.680 2.063", "H 0.787 -1.632 -0.867", "H -2.291 -1.127 0.095", "H -1.588 -1.644 -2.155", "H -1.741 0.665 -1.408"], "the reactants' complex": ["N -1.251 -1.426 0.255", "Si 0.446 -1.752 0.733", "F 0.392 -1.650 2.320", "F 0.698 -3.277 0.369", "N 1.533 -0.747 -0.012", "Si 2.769 -1.045 -1.220", "F 1.164 2.113 0.042", "O -0.985 1.903 -0.908", "O -1.134 -0.394 -2.377", "O 0.264 1.739 2.620", "O -2.023 0.973 1.408", "H -1.315 -1.212 -0.769", "H -1.636 -0.571 0.747", "H 1.408 0.261 0.177", "H 2.360 -0.466 -2.522", "H 4.036 -0.413 -0.787", "H 2.931 -2.509 -1.345", "H -2.855 1.154 1.871", "H 0.174 2.028 -0.438", "H -1.534 1.642 -0.123", "H -1.009 1.119 -1.515", "H -1.882 -0.453 -2.993", "H -1.894 -2.205 0.460", "H 0.268 2.559 3.137", "H 0.706 1.967 1.774", "H -0.350 -0.629 -2.900", "H -1.284 1.290 1.993"], "saddle 1": ["N 0.591 -1.265 -0.363", "Si -1.164 -1.436 0.064", "F -1.399 -1.074 1.604", "F -1.146 -3.055 0.194", "N -2.327 -1.180 -1.115", "Si -3.005 0.209 -1.936", "F 1.132 1.326 -1.587", "O 1.257 1.289 2.085", "O 2.661 2.127 0.025", "O -0.922 0.882 0.070", "O 2.099 -1.358 2.020", "H 1.197 -1.302 0.497", "H 0.892 -2.053 -0.953", "H -2.732 -2.064 -1.436", "H -3.657 1.144 -0.989", "H -1.982 0.945 -2.713", "H -4.022 -0.344 -2.859", "H 0.843 -0.398 -0.873", "H 1.578 0.366 2.194", "H 0.416 1.187 1.601", "H 2.191 1.882 0.885", "H 2.740 3.095 0.014", "H 1.857 1.730 -0.884", "H -0.366 1.353 -0.588", "H -1.574 1.507 0.424", "H 1.786 -2.002 2.676", "H 3.055 -1.512 1.944"], "intermediate 1": ["N 2.459 0.536 0.801", "Si 0.969 -0.684 1.098", "F -0.365 -1.632 1.471", "F 1.676 -1.032 2.528", "N 1.304 -1.542 -0.336", "Si 0.408 -2.883 -0.987", "F -0.827 1.986 -2.326", "O -0.037 0.713 1.159", "O 0.217 2.856 -0.015", "O -2.609 0.449 1.110", "O -2.296 0.209 -1.625", "H 3.350 0.026 0.787", "H 2.408 1.057 -0.083", "H 2.103 -1.259 -0.902", "H -0.992 -2.509 -1.323", "H 1.098 -3.286 -2.237", "H 0.361 -4.043 -0.065", "H 2.545 1.235 1.548", "H -1.043 0.580 1.223", "H 0.141 1.665 0.669", "H -2.460 0.265 -0.652", "H 1.128 3.181 -0.102", "H -0.093 2.648 -0.929", "H -3.111 1.226 1.409", "H -2.992 -0.310 1.580", "H -1.441 1.216 -2.029", "H -1.900 -0.667 -1.772"], "saddle 2": ["N -1.808 1.585 -0.110", "Si -1.490 -0.325 0.095", "F -3.092 -0.509 -0.151", "F -1.265 -1.987 0.154", "N -0.774 -0.100 1.643", "Si -0.548 -1.360 2.841", "F 2.391 2.086 -0.652", "O -0.536 -0.245 -1.326", "O 1.532 -1.847 -1.341", "O 2.098 0.074 0.618", "O 0.392 1.740 -2.357", "H -2.472 1.921 0.596", "H -0.965 2.165 -0.016", "H -0.800 0.839 2.045", "H -0.160 -0.671 4.096", "H -1.786 -2.141 3.082", "H 0.534 -2.289 2.443", "H -2.223 1.821 -1.020", "H -0.121 0.693 -1.835", "H 0.165 -0.964 -1.427", "H 2.051 -0.669 -0.029", "H 2.076 -1.864 -2.146", "H 1.421 -2.776 -1.080", "H 1.208 0.097 1.032", "H 2.272 1.219 -0.089", "H 1.192 1.959 -1.812", "H 0.709 1.549 -3.256"], "intermediate 2": ["N -1.394 0.827 0.078", "Si -1.126 -1.094 0.326", "F -2.757 -1.220 0.339", "F -0.951 -2.768 0.469", "N -0.254 -0.813 1.796", "Si 0.075 -2.044 3.002", "F 2.463 1.559 -0.759", "O -0.400 -1.084 -1.190", "O -1.067 2.581 -2.881", "O 2.419 -0.088 0.966", "O 0.731 0.809 -2.510", "H -1.908 1.032 -0.786", "H -1.942 1.238 0.841", "H -0.331 0.122 2.203", "H 0.611 -1.329 4.186", "H -1.137 -2.795 3.408", "H 1.095 -3.000 2.513", "H -0.517 1.358 0.026", "H 0.268 0.039 -2.023", "H -0.094 -1.949 -1.506", "H 2.860 -0.900 0.664", "H -0.924 3.118 -3.677", "H -1.105 3.218 -2.148", "H 1.493 -0.356 1.204", "H 2.440 0.829 -0.002", "H 1.426 1.159 -1.876", "H 0.028 1.549 -2.663"], "saddle 3": ["N -1.514 1.668 -0.015", "Si -1.623 -0.265 0.161", "F -3.214 -0.068 0.443", "F -1.753 -1.937 0.292", "N -0.521 -0.200 1.572", "Si -0.446 -1.579 2.726", "F 1.508 2.420 -0.737", "O -1.034 -0.344 -1.391", "O 2.066 -1.731 -1.131", "O 1.815 0.157 0.690", "O 0.634 1.363 -2.693", "H -1.903 2.165 0.795", "H -0.554 2.017 -0.143", "H -0.622 0.674 2.103", "H 0.314 -1.064 3.887", "H -1.801 -1.986 3.147", "H 0.288 -2.684 2.083", "H -2.048 1.991 -0.829", "H -0.941 -1.241 -1.750", "H 0.014 0.689 -2.311", "H 1.977 -0.540 -0.017", "H 2.935 -1.823 -1.553", "H 1.456 -1.524 -1.859", "H 0.677 -0.028 1.112", "H 1.807 1.027 0.223", "H 1.170 1.978 -1.624", "H 1.312 0.864 -3.177"], "intermediate 3": ["N 1.805 -1.063 1.182", "Si 0.062 -1.363 0.459", "F 0.761 -1.847 -0.926", "F -0.175 -2.518 1.576", "N -1.660 -1.795 -0.294", "Si -3.129 -1.229 0.631", "F 2.883 1.228 -0.316", "O 1.650 1.250 -2.355", "O -0.927 1.516 -1.743", "O -0.446 0.169 0.678", "O 1.092 2.102 1.603", "H 2.319 -0.332 0.663", "H 2.384 -1.910 1.154", "H -1.709 -2.813 -0.441", "H -3.410 0.145 0.184", "H -2.805 -1.310 2.066", "H -4.226 -2.152 0.274", "H 2.346 1.254 -1.223", "H 1.937 1.973 -2.936", "H 1.821 2.034 0.953", "H 0.678 1.406 -2.167", "H -0.916 1.132 -0.840", "H 1.780 -0.764 2.163", "H -1.701 -1.403 -1.245", "H 0.126 0.890 1.082", "H -1.230 2.430 -1.629", "H 0.690 2.971 1.449"], "saddle 4": ["N 2.060 -0.517 0.641", "Si 1.238 0.554 -0.699", "F 2.364 1.737 -0.639", "F 1.932 -0.448 -1.812", "N 0.272 1.349 -2.156", "Si -0.968 2.618 -1.748", "F -0.363 -1.253 -1.065", "O 0.044 1.066 0.318", "O -1.013 -0.492 2.301", "O -2.442 -1.026 0.099", "O 0.520 -2.704 1.852", "H 1.505 -1.348 0.918", "H 2.212 0.017 1.504", "H 0.944 1.712 -2.845", "H -2.153 1.948 -1.189", "H -0.349 3.611 -0.855", "H -1.308 3.247 -3.046", "H 2.978 -0.864 0.343", "H 0.046 -3.375 1.335", "H -0.249 0.564 1.113", "H -2.122 -0.785 1.009", "H -0.482 -1.324 2.325", "H -1.250 -0.276 3.216", "H -2.925 -0.249 -0.227", "H -1.281 -1.144 -0.582", "H -0.200 0.579 -2.652", "H 0.991 -3.199 2.541"], "intermediate 4": ["N -2.561 0.799 -1.317", "Si -0.679 0.838 -0.900", "F -0.726 -0.832 -0.591", "F -0.641 2.501 -1.188", "N 1.232 0.834 -0.575", "Si 2.340 0.363 -1.925", "F -0.381 0.527 -2.540", "O -1.009 1.121 0.801", "O -0.346 -0.484 2.571", "O 2.090 -0.926 1.718", "O -1.731 -2.379 1.470", "H -3.145 0.940 -0.487", "H -2.845 -0.094 -1.730", "H 1.486 1.775 -0.247", "H 2.237 1.369 -2.996", "H 3.706 0.369 -1.354", "H 1.982 -0.998 -2.362", "H -2.818 1.529 -1.989", "H -1.011 2.052 1.064", "H 1.439 0.223 0.234", "H 2.840 -0.618 2.252", "H -0.875 -1.306 2.293", "H -0.631 0.249 1.849", "H 2.287 -1.853 1.508", "H 0.617 -0.692 2.354", "H -1.485 -2.026 0.591", "H -1.372 -3.280 1.497"], "saddle 5": ["N 1.684 1.531 -1.860", "Si 1.753 1.379 0.009", "F 0.831 2.772 0.044", "F 3.168 2.071 0.386", "N -0.852 0.066 -1.139", "Si -2.167 1.068 -0.595", "F 2.364 -0.159 -0.261", "O 0.981 0.792 1.382", "O 0.202 -1.628 1.840", "O -2.374 -1.650 1.754", "O 1.245 -2.725 -0.230", "H 1.672 2.503 -2.188", "H 0.798 1.094 -2.159", "H -0.625 -0.729 -0.540", "H -3.509 0.430 -0.686", "H -2.189 2.288 -1.439", "H -1.918 1.429 0.819", "H 2.445 1.037 -2.338", "H 0.370 1.417 1.803", "H -2.745 -2.462 2.137", "H -0.941 -0.288 -2.095", "H 0.509 -0.667 1.695", "H 0.552 -2.149 1.027", "H -0.821 -1.640 1.818", "H -2.756 -0.928 2.282", "H 0.613 -2.935 -0.937", "H 1.709 -1.919 -0.528"], "the products' complex": ["N 2.000 -1.981 0.077", "Si 0.229 -2.202 -0.616", "F 0.504 -3.804 -0.685", "F -1.353 -2.418 -1.175", "N -1.426 1.879 -0.105", "Si -1.370 2.087 1.706", "F -0.329 -1.617 0.796", "O 0.647 -1.211 -1.872", "O 2.464 0.691 1.262", "O -3.093 -0.293 -0.720", "O 1.156 1.462 -1.059", "H 2.179 -2.611 0.866", "H 2.184 -1.024 0.429", "H -2.020 1.056 -0.388", "H -0.576 3.304 1.955", "H -0.722 0.871 2.227", "H -2.769 2.224 2.151", "H 2.720 -2.186 -0.625", "H -0.036 -1.080 -2.548", "H 1.069 0.573 -1.459", "H -0.457 1.728 -0.508", "H 3.376 0.962 1.450", "H 1.982 0.830 2.092", "H -2.563 -1.088 -0.928", "H -3.644 -0.145 -1.504", "H 1.668 1.295 -0.236", "H -1.820 2.700 -0.583"], "saddle 6": ["N -0.512 -1.284 0.776", "Si 1.274 -1.490 0.713", "F 1.743 -1.138 2.191", "F 1.458 -3.063 0.545", "N 2.043 -0.678 -0.514", "Si 2.797 -1.202 -2.005", "F 0.933 1.496 0.869", "O -0.727 2.008 -0.739", "O -1.281 -0.385 -1.807", "O -1.045 0.887 2.492", "O -2.715 2.409 0.921", "H -0.810 -0.541 1.461", "H -0.996 -2.150 1.055", "H 1.985 0.339 -0.372", "H 2.010 -0.728 -3.169", "H 4.166 -0.643 -2.091", "H 2.839 -2.679 -1.989", "H -3.537 1.950 0.688", "H -0.926 1.157 -1.222", "H 0.084 1.778 0.004", "H -1.550 2.206 -0.184", "H -2.194 -0.495 -2.117", "H -0.892 -1.010 -0.163", "H -0.912 0.817 3.449", "H -0.214 1.269 2.117", "H -0.719 -0.694 -2.537", "H -2.300 1.864 1.630"], "intermediate 5": ["N -1.035 0.635 -2.492", "Si 0.535 1.427 -1.676", "F -0.512 2.388 -0.834", "F 1.847 2.232 -0.992", "N 1.056 -0.083 -1.075", "Si 2.443 -0.383 -0.071", "F 0.903 2.019 -3.155", "O -2.277 -1.016 -0.361", "O 0.501 -2.164 2.677", "O -0.250 1.923 1.943", "O -1.264 -0.426 1.966", "H -0.797 -0.017 -3.247", "H -1.598 0.105 -1.804", "H -0.832 0.508 1.939", "H 2.398 0.378 1.202", "H 3.723 -0.069 -0.752", "H 2.421 -1.833 0.248", "H 0.709 1.876 2.091", "H -0.557 -1.122 2.215", "H -3.248 -1.011 -0.323", "H -1.651 1.342 -2.905", "H 0.118 -2.845 3.253", "H 0.909 -2.653 1.944", "H -1.644 -0.654 1.053", "H -0.346 2.277 1.038", "H 0.490 -0.907 -1.272", "H -2.042 -1.926 -0.610"], "saddle 7": ["N 0.635 0.873 -1.600", "Si 2.053 -0.240 -0.903", "F 3.043 1.038 -1.086", "F 3.320 -1.206 -0.392", "N 1.158 -0.481 0.604", "Si 1.980 -1.055 2.082", "F 1.781 -1.224 -2.173", "O -2.068 -0.421 -1.418", "O -0.381 1.946 0.974", "O -3.046 1.427 0.337", "O -0.799 -2.015 0.154", "H -0.266 0.377 -1.701", "H 0.445 1.683 -0.996", "H 0.574 0.351 0.832", "H 3.209 -0.278 2.350", "H 2.276 -2.494 1.943", "H 1.006 -0.843 3.178", "H -3.602 1.063 1.044", "H -0.526 -2.836 -0.292", "H -2.727 -0.747 -2.050", "H 0.875 1.239 -2.528", "H -1.347 1.820 0.841", "H -0.291 2.427 1.809", "H -1.375 -1.484 -0.501", "H -3.547 2.181 -0.015", "H 0.148 -1.343 0.352", "H -2.529 0.240 -0.845"], "intermediate 6": ["N 1.734 1.568 -1.214", "Si 1.410 0.017 -0.206", "F 2.966 -0.417 -0.304", "F 0.934 0.949 1.028", "N 1.002 -1.514 0.824", "Si 2.077 -1.945 2.231", "F 0.399 -0.501 -1.366", "O -2.425 -0.518 -2.201", "O -1.547 -0.915 1.811", "O -0.719 2.970 -1.060", "O -2.380 1.034 0.038", "H 2.459 2.165 -0.799", "H 2.035 1.368 -2.175", "H 0.018 -1.377 1.182", "H 2.503 -0.677 2.851", "H 3.213 -2.707 1.681", "H 1.261 -2.761 3.151", "H 0.939 -2.329 0.199", "H -2.514 0.472 -0.768", "H -1.488 -0.774 -2.173", "H 0.863 2.147 -1.271", "H -2.192 -1.637 1.763", "H -1.902 -0.210 1.216", "H -2.912 -1.355 -2.128", "H -1.126 3.233 -1.899", "H -3.256 1.393 0.251", "H -1.350 2.323 -0.662"], "saddle 8": ["N 2.045 1.405 -1.239", "Si 0.315 0.664 -1.303", "F 0.065 1.195 0.209", "F -0.156 1.731 -2.429", "N -1.388 -0.166 -1.266", "Si -2.868 0.875 -1.492", "F 0.948 -0.682 -1.947", "O 1.240 -1.395 0.901", "O 3.579 -0.049 0.686", "O -2.096 -1.448 1.152", "O -0.293 -0.618 3.093", "H 2.671 0.909 -0.562", "H 2.033 2.392 -0.958", "H -1.523 -0.674 -0.355", "H -2.669 2.085 -0.674", "H -4.014 0.076 -1.016", "H -2.974 1.175 -2.931", "H 2.514 1.366 -2.151", "H 0.756 -1.169 1.725", "H -3.015 -1.253 1.393", "H -1.404 -0.912 -1.975", "H 2.808 -0.652 0.833", "H 4.271 -0.608 0.301", "H 1.211 -2.361 0.840", "H -1.556 -1.130 1.909", "H -0.247 -1.081 3.944", "H -0.254 0.327 3.313"], "intermediate 7": ["N -1.406 2.064 -1.012", "Si 0.447 1.619 -0.792", "F 0.439 0.803 -2.255", "F 0.433 2.280 0.748", "N 2.327 1.212 -0.588", "Si 2.836 -0.362 0.161", "F 0.853 3.076 -1.509", "O 0.012 0.038 -0.016", "O -1.129 -0.303 2.253", "O -1.154 -1.951 -1.136", "O -2.346 -2.602 1.282", "H -1.649 2.191 -2.000", "H -1.644 2.940 -0.536", "H 2.757 1.290 -1.520", "H 4.316 -0.350 0.150", "H 2.331 -0.393 1.544", "H 2.324 -1.455 -0.683", "H -2.044 1.349 -0.645", "H -0.380 -0.015 0.926", "H 2.748 1.985 -0.055", "H -0.561 -2.658 -1.438", "H -1.590 -1.151 2.045", "H -0.389 -0.734 -0.551", "H -1.606 -2.308 -0.335", "H -0.523 -0.508 2.982", "H -3.317 -2.611 1.293", "H -2.085 -3.445 1.687"], "saddle 9": ["N -2.520 0.292 -1.404", "Si -0.685 0.653 -0.971", "F -0.480 -0.973 -0.561", "F -0.924 2.286 -1.285", "N 1.171 0.979 -0.570", "Si 2.406 0.600 -1.839", "F -0.293 0.342 -2.579", "O -1.136 0.957 0.743", "O -0.380 -0.417 2.580", "O 2.191 -0.516 1.786", "O -1.334 -2.670 1.487", "H -3.130 0.302 -0.580", "H -2.635 -0.626 -1.845", "H 1.263 1.968 -0.302", "H 2.208 1.516 -2.976", "H 3.723 0.842 -1.208", "H 2.266 -0.822 -2.201", "H -2.899 0.983 -2.060", "H -1.248 1.884 1.001", "H 1.439 0.458 0.287", "H 2.887 -0.082 2.303", "H -2.291 -2.808 1.556", "H -0.773 0.307 1.653", "H 2.534 -1.404 1.593", "H 0.598 -0.498 2.421", "H -1.198 -2.242 0.620", "H -0.759 -1.311 2.349"]}, "run_times": ["search by a learned potential (OrbMol-v2) plus a model of solvation (27 atoms): 780 s on 32 vCPUs (AMD EPYC).", "convergence of saddles, with the descents to their ends, by B3LYP-D4 in C-PCM water, in PySCF, 10 runs (27 atoms): 369 to 832 s each on 8 vCPUs (AMD EPYC).", "relaxation of the lowest candidates by B3LYP-D4 in C-PCM water, in PySCF, 11 runs (27 atoms): 42 to 2,219 s each on 8 vCPUs (AMD EPYC, Intel Xeon).", "vibrations by B3LYP-D4 in C-PCM water, in PySCF, 18 runs (27 atoms): 706 to 1,269 s each on 16 vCPUs (AMD EPYC, Intel Xeon).", "def2-TZVPD single points in PySCF, in four functionals in SMD water, and in ωB97M-V also in C-PCM and a vacuum, 24 runs (2 to 27 atoms): 11 to 1,082 s each on 4 vCPUs (AMD EPYC, Intel Xeon).", "search by a learned potential (OrbMol-v2) plus a model of solvation, 2 runs (12 to 15 atoms): 94 to 392 s each on 16 vCPUs (AMD EPYC).", "relaxation of the lowest candidates by B3LYP-D4 in C-PCM water, in PySCF, 5 runs (2 to 15 atoms): 12 to 165 s each on 4 vCPUs (AMD EPYC, Intel Xeon).", "vibrations by B3LYP-D4 in C-PCM water, in PySCF, 5 runs (2 to 15 atoms): 7 to 311 s each on 4 vCPUs (AMD EPYC).", "search by a learned potential (OrbMol-v2) plus a model of solvation, 3 runs (2 to 7 atoms): 11 to 131 s each on 4 vCPUs (AMD EPYC)."]}